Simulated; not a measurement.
{"formula": "SiO2", "space_group": "C2/m", "property": "spin–orbit splittings at the band edges", "method": {"name": "r²SCAN with spin–orbit coupling", "program": "dft", "known_error": "In our tests on 11 semiconductors with no atom heavier than tellurium, r²SCAN's split-off energies were typically 5% under the measured ones (in Carrier and Wei, arXiv:cond-mat/0403409), while its gaps are usually too narrow, and its spin splittings have had only one test against measurement (Sakano et al., arXiv:1205.3005)."}, "notes": ["The bands, and so the gap, were made self-consistent with spin–orbit coupling, with no atom moved.", "The crystal has an inversion, which with time reversal keeps every level twofold, so no band's spins are split.", "The remaining notes are on the crystal's structure and ground state.", "The gap in r²SCAN is typically 20 to 30% too narrow, by our tests."], "caution": "The crystal's structure or ground state is in some doubt; see the notes after the results.", "values": {"r²SCAN_gap_without_the_coupling_eV": 6.21, "r²SCAN_gap_with_the_coupling_eV": 6.21, "valence_top_at": "Γ", "conduction_bottom_at": "Γ", "valence_spin_splitting_meV": 0, "valence_spin_splitting_coefficient_α_eV_Å": 0, "conduction_spin_splitting_meV": 0, "conduction_spin_splitting_coefficient_α_eV_Å": 0}, "measured": ["Measured on SiO2 (phase not stated): band gap 9.1 eV (298 K).", "Measured on SiO2 (phase not stated): band gap 9.0 eV (indirect).", "Measured on SiO2 (quartz, P3121): band gap 9.0 eV (approximate)."], "structure": {"cell": {"a": 25.584, "b": 5.234, "c": 12.194, "beta": 108.96}, "sites": [["Si", "4i", 0.0638, 0, 0.4121], ["Si", "4i", 0.0684, 0, 0.6682], ["Si", "4i", 0.2827, 0, 0.7199], ["Si", "4i", 0.2826, 0, 0.9821], ["Si", "4i", 0.2877, 0, 0.3604], ["Si", "4i", 0.3698, 0, 0.2143], ["Si", "4i", 0.376, 0, 0.6169], ["O", "4e", 0.25, 0.25, 0], ["O", "4i", 0.0024, 0, 0.6327], ["O", "4i", 0.0866, 0, 0.5526], ["O", "4i", 0.2872, 0, 0.8541], ["O", "4i", 0.3187, 0, 0.2646], ["O", "4i", 0.3322, 0, 0.488], ["O", "4i", 0.3444, 0, 0.0747], ["O", "4i", 0.3442, 0, 0.7113], ["O", "8j", 0.0855, 0.2504, 0.3641], ["O", "8j", 0.0926, 0.2503, 0.7436], ["O", "8j", 0.2497, 0.2503, 0.3446]], "relaxed_in": "r²SCAN", "starting_structure": "a calculated one from the Materials Project"}, "ground_state": {"method": "r²SCAN", "program": "dft", "energy_above_hull_meV_per_atom": 19, "magnetic_order": "none"}, "notes_on_the_results": {"notes": ["Without the coupling, neither edge is a threefold level that lies clear of the other bands, so no split-off energy is given.", "The remaining notes are on the crystal's structure and ground state.", "The crystal lies 19 meV per atom above another structure of this formula, a measured one (COD 9005017) in space group P3_221."]}, "run_times": {"this_property": ["r²SCAN+SOC single point with band energies (42 atoms, 15 k-points, with a search for the band edges over many further k-points): 43 s on 16 vCPUs (AMD EPYC)."]}}